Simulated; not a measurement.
{"series": "Ru adatoms on Ru(0001), with a quarter monolayer of an adsorbate", "what_changes": "the adsorbate", "about": "These values are gathered from the members' own records, and the series may have further members that aren't given here. A pair of members is compared in the methods that have both. The methods disagree on it if two put it in opposite orders, each by more than any stated margin, and it's otherwise too close to tell if one is within that margin. Signs are counted likewise. A percentage is null where the mean size is within the margin. Agreement between methods doesn't show that they're right.", "quantities": [{"quantity": "barrier for hopping, in the easiest direction, in eV", "methods_and_checks": [{"for": ["none"], "about": "Plane-wave PAW in the DFT code. Sites and paths were searched on a learned potential that was corrected to each member's first method, and were converged in every semilocal one, while any hybrid's values are single points. A barrier for hopping is the highest saddle on the lowest route that was found from the adatom's lowest site to a copy of it, less that site's energy. On flat faces, mostly of metals, r²SCAN+rVV10's barriers have a median error of 26% against 87 measurements, which misses our mark of 20%."}, {"for": ["N", "O", "S", "I"], "about": "Plane-wave PAW in the DFT code. Sites and paths were searched on a learned potential that was corrected to each member's first method, and were converged in every semilocal one, while any hybrid's values are single points. A barrier for hopping is the highest saddle on the lowest route that was found from the adatom's lowest site to a copy of it, less that site's energy. On flat faces, mostly of metals, r²SCAN+rVV10's barriers have a median error of 26% against 87 measurements, which misses our mark of 20%. No strained, capped, alloyed or partly covered metal was among them."}], "members": [{"member": "none", "note": "Its own record lists a doubt.", "r²SCAN+rVV10": 0.437, "PBEsol": 0.582, "RPBE": 0.524}, {"member": "N", "note": "Its own record lists a doubt.", "PBEsol": 0.275, "r²SCAN+rVV10": 0.256, "RPBE": 0.26}, {"member": "O", "note": "Its own record lists a doubt, and the adatom is only metastable on the surface.", "r²SCAN+rVV10": 0.556, "PBEsol": 0.773, "RPBE": 0.862}, {"member": "S", "note": "Its own record lists a doubt.", "r²SCAN+rVV10": 0.632, "PBEsol": 0.716, "RPBE": 0.599}, {"member": "I", "note": "Its own record lists a doubt. In r²SCAN+rVV10, PBEsol and RPBE its slab has a lower, reconstructed top layer, from which any adsorption energy counts.", "r²SCAN+rVV10": 0.465, "PBEsol": 0.426, "RPBE": 0.437}], "agreement": {"margin": 0.02, "all methods": {"on_each_member's_sign": {"agree": 5, "disagree": 0}, "on_each_pair's_order": {"agree": 8, "disagree": 2}}, "PBEsol against r²SCAN+rVV10": {"on_each_member's_sign": {"agree": 5, "disagree": 0}, "on_each_pair's_order": {"agree": 8, "disagree": 2}, "mean_difference": 0.0852, "mean_absolute_difference_as_percent_of_the_mean_size": 21.5, "mean_absolute_difference_in_changes_between_members_as_percent_of_their_mean_size": 73.2}, "RPBE against r²SCAN+rVV10": {"on_each_member's_sign": {"agree": 5, "disagree": 0}, "on_each_pair's_order": {"agree": 8, "disagree": 2}, "mean_difference": 0.0672, "mean_absolute_difference_as_percent_of_the_mean_size": 19.5, "mean_absolute_difference_in_changes_between_members_as_percent_of_their_mean_size": 91.0}}}, {"quantity": "adsorption energy, in eV", "methods_and_checks": ["Plane-wave PAW in the DFT code. Sites and paths were searched on a learned potential that was corrected to each member's first method, and were converged in every semilocal one, while any hybrid's values are single points. An adsorption energy is from the clean slab and the free atom, and is negative where the atom binds. Against 26 measured adsorption energies of metal atoms, nearly all on metals, r²SCAN+rVV10's median error is 26% (0.53 eV; always guessing the measured median gives 15%), and it binds too strongly in 21. That misses our mark of 10%."], "members": [{"member": "none", "note": "Its own record lists a doubt.", "r²SCAN+rVV10": -5.267, "PBEsol": -6.246, "RPBE": -4.788}, {"member": "C", "note": "Its own record lists a doubt, and the adatom is only metastable on the surface. A rearranged structure has an adsorption energy of -6.44 eV in r²SCAN+rVV10.", "r²SCAN+rVV10": -5.599, "PBEsol": -6.725, "RPBE": -5.149}, {"member": "N", "note": "Its own record lists a doubt.", "PBEsol": -5.739, "r²SCAN+rVV10": -4.662, "RPBE": -4.251}, {"member": "O", "note": "Its own record lists a doubt, and the adatom is only metastable on the surface.", "r²SCAN+rVV10": -4.401, "PBEsol": -5.487, "RPBE": -4.148}, {"member": "S", "note": "Its own record lists a doubt.", "r²SCAN+rVV10": -5.016, "PBEsol": -6.036, "RPBE": -4.424}, {"member": "Cl", "note": "Its own record lists a doubt, and the adatom is only metastable on the surface. A rearranged structure has an adsorption energy of -5.10 eV in r²SCAN+rVV10. In r²SCAN+rVV10, PBEsol and RPBE its slab has a lower, reconstructed top layer, from which any adsorption energy counts.", "r²SCAN+rVV10": -4.953, "PBEsol": -5.891, "RPBE": -4.596}, {"member": "I", "note": "Its own record lists a doubt. In r²SCAN+rVV10, PBEsol and RPBE its slab has a lower, reconstructed top layer, from which any adsorption energy counts.", "r²SCAN+rVV10": -4.765, "PBEsol": -5.645, "RPBE": -4.187}], "agreement": {"margin": 0.02, "all methods": {"on_each_member's_sign": {"agree": 7, "disagree": 0}, "on_each_pair's_order": {"agree": 19, "disagree": 2}}, "PBEsol against r²SCAN+rVV10": {"on_each_member's_sign": {"agree": 7, "disagree": 0}, "on_each_pair's_order": {"agree": 20, "disagree": 1}, "mean_difference": -1.02, "mean_absolute_difference_as_percent_of_the_mean_size": 20.5, "mean_absolute_difference_in_changes_between_members_as_percent_of_their_mean_size": 22.4}, "RPBE against r²SCAN+rVV10": {"on_each_member's_sign": {"agree": 7, "disagree": 0}, "on_each_pair's_order": {"agree": 19, "disagree": 2}, "mean_difference": 0.446, "mean_absolute_difference_as_percent_of_the_mean_size": 9.0, "mean_absolute_difference_in_changes_between_members_as_percent_of_their_mean_size": 30.2}}}]}